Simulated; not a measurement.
{"formula": "La2RhAl7", "space_group": "P-4m2", "property": "electric field gradients and quadrupole couplings", "method": {"name": "r²SCAN", "program": "dft", "known_error": "In our tests on 74 crystals, 83 quadrupole couplings of various elements lay typically 10% from the measured ones, and within 25% four times in five, though small ones can be far off."}, "notes": ["The gradients are for atoms at rest. Vzz is the tensor's principal value of largest size. A coupling is the size of eQVzz/h, for the isotope's tabulated quadrupole moment Q (Stone, IAEA, INDC(NDS)-0833, 2021). A site's number counts its element's sites in the structure's order."], "caution": "Some of these results are doubtful; see the notes after them.", "structure": {"cell": {"a": 4.29, "c": 11.091}, "sites": [["La", "2g", 0, 0.5, 0.2494], ["Rh", "1a", 0, 0, 0], ["Al", "1b", 0.5, 0.5, 0], ["Al", "1c", 0.5, 0.5, 0.5], ["Al", "1d", 0, 0, 0.5], ["Al", "2g", 0, 0.5, 0.6419], ["Al", "2g", 0, 0.5, 0.8776]], "relaxed_in": "r²SCAN", "starting_structure": "a calculated one from the Alexandria database"}, "values": {"sites": {"La": {"Vzz_1e21_V_per_m2": 3.08, "asymmetry": 0.73, "isotope": "139La", "quadrupole_coupling_size_MHz": 15.3, "highest_NQR_line_MHz": 3.1}, "Rh": {"Vzz_1e21_V_per_m2": -3.15, "asymmetry": 0.0}, "Al1": {"Vzz_1e21_V_per_m2": -0.61, "asymmetry": 0.0, "Vzz_axis": "along c", "isotope": "27Al", "quadrupole_coupling_size_MHz": 2.18, "highest_NQR_line_MHz": 0.654}, "Al2": {"Vzz_1e21_V_per_m2": -1.85, "asymmetry": 0.0, "Vzz_axis": "along c", "isotope": "27Al", "quadrupole_coupling_size_MHz": 6.56, "highest_NQR_line_MHz": 1.97}, "Al3": {"Vzz_1e21_V_per_m2": -1.75, "asymmetry": 0.0, "Vzz_axis": "along c", "isotope": "27Al", "quadrupole_coupling_size_MHz": 6.21, "highest_NQR_line_MHz": 1.86}, "Al4": {"Vzz_1e21_V_per_m2": 0.2, "asymmetry": 0.79, "Vzz_axis": "at right angles to c", "isotope": "27Al", "quadrupole_coupling_size_MHz": 0.724, "highest_NQR_line_MHz": 0.198}, "Al5": {"Vzz_1e21_V_per_m2": -1.13, "asymmetry": 0.5, "Vzz_axis": "at right angles to c", "isotope": "27Al", "quadrupole_coupling_size_MHz": 4.02, "highest_NQR_line_MHz": 1.15}}}, "ground_state": {"method": "r²SCAN", "program": "dft", "energy_above_hull_meV_per_atom": 97, "magnetic_order": "none"}, "notes_on_the_results": {"notes": ["At Al4, a coarser mesh of k-points changes the gradient by 17%.", "By Löwdin's projections, Al2's p orbital along the axis of Vzz holds 0.81 electrons, and the two across it 0.67 each on average; Al3's p orbital along the axis of Vzz holds 0.79 electrons, and the two across it 0.67 each on average; Al5's p orbital along the axis of Vzz holds 0.81 electrons, and the two across it 0.73 each on average. These counts move charge from anions to cations, so they compare only between sites with like neighbours, and to about 0.03 electron. In our tests an imbalance of under 0.2 electron followed the gradient poorly.", "At La and Rh, a coarser mesh of k-points may change the gradient by up to a quarter, or by 0.04 × 10²¹ V/m² where it is small."]}, "run_times": {"this_property": ["r²SCAN single point with electric field gradients, 2 runs (10 atoms): 12 s (968 k-points) and 37 s (1,960 k-points) on 16 vCPUs (Intel Xeon).", "r²SCAN single point (10 atoms, 432 k-points): 17 s on 4 vCPUs (AMD EPYC).", "Together these used 14 vCPU-minutes."]}}